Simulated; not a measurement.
{"formula": "Rh2Ir9Pt", "space_group": "P4/mmm", "property": "Mössbauer parameters", "of": {"nucleus": "193Ir"}, "method": {"name": "r²SCAN", "program": "dft", "known_error": "These runs use's own PAW data, which differ from the ground state's."}, "notes": ["Spin–orbit coupling is left out, which can move the gradients at and beside Ir and Pt. In our tests it moved some heavy elements' by next to nothing, and Bi's in Bi₂Se₃ by over half."], "caution": "Some of these results are doubtful; see the notes after them.", "values": {"sites": {"Ir1": {"isomer_shift_mm_per_s": -0.24, "quadrupole_splitting_mm_per_s": -0.14, "Vzz_1e21_V_per_m2": -0.9, "asymmetry": 0, "Vzz_axis": "along c"}, "Ir2": {"isomer_shift_mm_per_s": 0.2, "quadrupole_splitting_mm_per_s": -0.32, "Vzz_1e21_V_per_m2": -2.08, "asymmetry": 0.24, "Vzz_axis": "at right angles to c"}, "Ir3": {"isomer_shift_mm_per_s": 0.22, "quadrupole_splitting_mm_per_s": -0.47, "Vzz_1e21_V_per_m2": -3.05, "asymmetry": 0, "Vzz_axis": "along c"}, "Ir4": {"isomer_shift_mm_per_s": 0.0, "quadrupole_splitting_mm_per_s": -0.41, "Vzz_1e21_V_per_m2": -2.67, "asymmetry": 0.12, "Vzz_axis": "at right angles to c"}}, "mean_isomer_shift_mm_per_s": 0.07}, "structure": {"cell": {"a": 3.843, "c": 11.54}, "sites": [["Rh", "2g", 0, 0, 0.3336], ["Ir", "1c", 0.5, 0.5, 0], ["Ir", "2e", 0, 0.5, 0.5], ["Ir", "2h", 0.5, 0.5, 0.3344], ["Ir", "4i", 0, 0.5, 0.1696], ["Pt", "1a", 0, 0, 0]], "relaxed_in": "r²SCAN", "starting_structure": "a calculated one from the Alexandria database"}, "ground_state": {"method": "r²SCAN", "program": "dft", "energy_above_hull_meV_per_atom": 42, "magnetic_order": "none"}, "notes_on_the_results": {"notes": ["The parameters are for atoms at rest. Velocities are for the γ ray of 73 keV. The splitting has the sign of eQVzz, for the ground level's tabulated quadrupole moment Q of +751 mb (Stone, IAEA, INDC(NDS)-0833, 2021). A site's number counts its element's sites in the structure's order.", "At Ir1, a coarser mesh of k-points changes the quadrupole splitting by 0.01 mm/s.", "At Ir4, a coarser mesh of k-points changes the quadrupole splitting by 0.03 mm/s.", "By Löwdin's projections in the DFT code, Ir2's d orbitals hold 7.85 electrons, and dxy + dx²−y² − (dxz + dyz)/2 − dz² is +0.03, with z along the axis of Vzz; Ir3's d orbitals hold 7.85 electrons, and dxy + dx²−y² − (dxz + dyz)/2 − dz² is +0.02, with z along the axis of Vzz; Ir4's d orbitals hold 7.87 electrons, and dxy + dx²−y² − (dxz + dyz)/2 − dz² is +0.02, with z along the axis of Vzz. These counts move charge from anions to cations, so they compare only between sites with like neighbours, and to about 0.03 electron. A positive imbalance makes Vzz more positive, but uneven p orbitals, which aren't counted, often outweigh it.", "The isomer shift is against Ir metal, from the density at the nucleus by a straight line that is fitted to the measured shifts of 7 sites. So few sites make the known error itself unsure, and five of them are complex ions, which we calculated in salts of our own choice."]}, "run_times": {"this_property": ["r²SCAN single point with electric field gradients (12 atoms, 1,152 k-points): 1.7 min on 4 vCPUs (Intel Xeon).", "r²SCAN single point with electric field gradients on a coarser k-mesh as a check (12 atoms, 486 k-points): 16 s on 4 vCPUs (Intel Xeon).", "r²SCAN single point (12 atoms, 486 k-points): 62 s on 4 vCPUs (Intel Xeon).", "Together these used 12 vCPU-minutes."]}}